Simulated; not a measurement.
{"formula": "Hf2TiO6", "space_group": "P4_2/mnm", "property": "vacancy", "of": {"defect": "O vacancy", "site": ["O", "4f", 0.2956, 0.2956, 0], "charge": 0}, "method": {"name": "r²SCAN supercell, relaxed in a fixed cell", "program": "dft", "known_error": "In 25 pure metals the vacancy's energy was 0.3 eV from the measured one on average and up to 1.1 eV off, and O's in twelve oxides 0.8 eV and up to 1.9; no alloy or metallic compound was checked, and of magnetic compounds only two oxides, whose O vacancies were 0.3 and 0.9 eV too high."}, "notes": ["It is in a supercell of 90 atoms that repeats every 10.5 Å.", "In the compound the chemical potential of O is at most its element's, and wherever it is lower, the vacancy costs less by as much.", "Only the neutral defect was calculated, though in a crystal with a gap a charged one may cost less.", "An element's sites are numbered in the order in which the structure lists them.", "The values leave out spin–orbit coupling.", "The remaining notes are on the crystal's structure and ground state.", "In a wide-gap oxide of Ti, V, Nb, Ta, Mo or W, the gap in r²SCAN is typically 0 to 15% below the measured edge of absorption, by our tests."], "values": {"formation_energy_with_its_atom_put_in_its_element_eV": 6.62, "the_same_with_no_atom_moved_eV": 6.99, "element_as": "O₂ molecules", "change_of_net_moment_muB": 2.0}, "structure": {"cell": {"a": 4.756, "c": 9.4}, "sites": [["Hf", "4e", 0, 0, 0.3329], ["Ti", "2a", 0, 0, 0], ["O", "4f", 0.2956, 0.2956, 0], ["O", "8j", 0.3089, 0.3089, 0.3411]], "relaxed_in": "r²SCAN", "starting_structure": "a calculated one from the Alexandria database"}, "ground_state": {"method": "r²SCAN", "program": "dft", "energy_above_hull_meV_per_atom": 50, "magnetic_order": "none"}, "notes_on_the_results": {"notes": ["Of the sites that DFT relaxed, the cheapest is O1.", "Relaxing moves the nearest atoms: 1 Ti by 0.33 Å outwards; 2 Hf by 0.29 Å outwards.", "The crystal's gap in r²SCAN is 3.07 eV, and the vacancy leaves 2.0 electrons in levels about 0.1 eV under the conduction band. In so small a cell, the vacancy's energy can lie 0.5 eV from a lone one's.", "A learned potential (PET-OMat) gave DFT its first guesses, and found no other low minimum by pushing the atoms around this vacancy. Also relaxed: O2, 0.15 eV higher (its largest move is O's 0.07 Å and its highest filled level lies about 2.5 eV above the valence band); O1 from the undistorted crystal, 0.25 eV higher (its largest move is Ti's 0.13 Å and its highest filled level lies about 2.6 eV above the valence band)."]}, "run_times": {"this_property": ["The learned potential PET-OMat, relaxations of a supercell with a vacancy (89 atoms, 2 defect positions): 72 s on 16 vCPUs (AMD EPYC).", "r²SCAN relaxation in a fixed cell, 4 runs (8 k-points): from 60 s (90 atoms, 6 steps) to 6.8 min (89 atoms, spin-polarised, 8 steps) on 16 vCPUs, summing to 12 min.", "r²SCAN relaxation in a fixed cell (89 atoms, 8 k-points, 9 steps): 6 s on one H100 GPU.", "r²SCAN single point, 4 runs (89 atoms, spin-polarised): from 6 s (8 k-points) to 8 s (18 k-points) on one H100 GPU, summing to 27 s.", "r²SCAN single point, 3 runs (89 atoms, 8 k-points, spin-polarised): 2.5 to 3.1 min each on 16 vCPUs, summing to 8.3 min.", "r²SCAN single point, 8 runs: from 15 s (18 atoms, 90 k-points) to 18 min (89 atoms, 8 k-points, spin-polarised) on 4 vCPUs, summing to 46 min.", "Together these used 8.8 vCPU-hours and 33 s of an H100.", "Its runs, timed or not, include those on the perfect crystal, but not any shared ones behind its element's energy."]}}